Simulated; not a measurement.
{"title": "Surface group's replacement, on hydroxylated monoclinic HfO₂(-111), with 2.3 terminal OH and 2.3 bridging OH per nm²: AcOH replaces a surface OH with OAc, releasing H₂O", "sort": "surface group's replacement", "process": "Steps of this sort occur in a surface's treatment before or during atomic layer deposition. These molecules and this surface are one of many combinations that were calculated for comparison, and need not be a working process.", "equation": "OH* + AcOH → OAc* + H₂O", "notation": "A star marks what is bound to the surface.", "surface": "hydroxylated monoclinic HfO₂(-111), with 2.3 terminal OH and 2.3 bridging OH per nm²", "molecules": ["AcOH, acetic acid", "H₂O, water"], "series": [{"series": "on several surfaces: AcOH replaces a surface OH with OAc, releasing H₂O", "what_changes": "the surface", "here": "hydroxylated monoclinic HfO₂(-111), with 2.3 terminal OH and 2.3 bridging OH per nm²"}, {"series": "on hydroxylated monoclinic HfO₂(-111), with 2.3 terminal OH and 2.3 bridging OH per nm²: HY replaces a surface OH with Y, releasing H₂O", "what_changes": "the molecule HY", "here": "AcOH"}], "method": {"slab": "The slab was cut from the bulk crystal, with 3 trilayers, of which the lowest is held. Water was split on it, at places that were sought with the learned potential PET-MAD and ranked in r²SCAN+rVV10. Its back has the same ending, which is held too. The cell has r²SCAN+rVV10's own lattice constants. A terminal OH can lean over to bridge two Hf at almost no change of energy, so an adsorbate can move it. On the like face of ZrO₂ every OH is bridging. For this record DFT relaxed all but the 45 held atoms of the slab's 126 (Hf₃₆H₁₂O₇₈), in a periodic cell of 11.87 by 12.09 Å at 114° (1.31 nm²) that is 27.5 Å high. Any DFT that went into making the slab beforehand, as for its lattice constants, was done in our DFT code, another plane-wave PAW code.", "dft": "Plane-wave PAW DFT in VASP 6.6.1, with a cutoff of 500 eV, the Γ point alone, Gaussian smearing of 0.01 eV and a dipole correction. Each gas is one molecule in a box, at the same cutoff. The PAW datasets are VASP's C_GW_new, H_GW, Hf_sv_GW and O_GW_new, whose projectors are applied in real space on slabs. Structures were converged on r²SCAN+rVV10's own forces, to 0.03 eV/Å unless a doubt says otherwise, by our optimiser, in which a learned potential only chooses the next point. Each energy is then a single point from a fresh start, with its total moment held at a whole number. Where a closed shell on a slab had orbitals that polarise easily, or a narrow gap, a start with opposed moments was tried too, and a triplet if that won, if the gap was narrow or, in r²SCAN+rVV10, if one atom had filled and empty levels close together. A molecule with a small gap was tried at other total moments. Other methods began from r²SCAN+rVV10's moments, and on a slab kept an open shell's total. The lowest state is given, and that search can miss a lower one. The values in HSE06-D3(BJ), rev-vdW-DF2 and RPBE are such single points on r²SCAN+rVV10's structures, and not those methods' own minima or saddles. RPBE has no dispersion term, so can put a state that dispersion binds, as it does a large adsorbed molecule, far too high. Short launches in RPBE start each run, seed its spins, and print the charges of r²SCAN+rVV10's orbitals, which they then hold still. Their energies and forces, of which VASP can warn, aren't used.", "search": "Paths were searched with the potential PET-MAD (PET-MAD-S 1.6, learned from r²SCAN without spin), with D3(BJ) added. From 4 choices of reacting atoms it relaxed 224 poses with the bonds half made, tried to climb from 33 of them to saddles, and drove the bonds from 20 other starts, and found 21 paths, repeats included. The choices were of these sorts: in place of an OH bonded to one Hf, with the molecule's hydrogen going straight to the OH; in place of an OH bonded to one Hf, with the acid's other oxygen binding; at a Hf atom bonded to six O, beside an OH bonded to one Hf, with the molecule's hydrogen going straight to the OH; at a Hf atom bonded to six O, beside an OH bonded to one Hf, with the acid's other oxygen binding. A second learned potential made 180 further searches for saddles and relaxed 200 poses of the adsorbed gas. 2 of the lowest paths were then tried in DFT. Each saddle has a negative curvature in DFT, and was followed down on both sides. A lower path, or another reaction altogether, may exist. Any barrier between the gas and the path's start wasn't searched for in DFT.", "zero_point_terms": "They are harmonic, from the vibrations of 11 atoms at and around the reacting bonds, with all the others held. Each is for r²SCAN+rVV10's own states, and needn't suit a method whose value is between others. DFT's are from central differences of 0.03 Å, which soften the turning of an X–H, so that a free H₂'s or HF's reads up to about 200i cm⁻¹. "}, "known_errors": ["This sort of step hasn't been checked against measurements. Where 17 of our saddles' energies from the gas were set against experiments, mostly for small molecules on silicon and metals, r²SCAN+rVV10 was off by 0.38 eV on average (70% of their mean size), and too low in 16. On the same structures the error was 0.30 eV (55%) in rev-vdW-DF2, 0.28 eV (51%) in RPBE. These checks, and any counts of repeated searches, are from calculations in our DFT code, another code. On our DFT code's structures for 81 cases, VASP's barriers and energies differed from that code's by a mean 0.016 eV in r²SCAN+rVV10 (1.4% of their mean size), by 0.009 eV or less in HSE06-D3(BJ) and RPBE (under 1%), and by 0.031 eV in rev-vdW-DF2 (3%). In the 38 quickest of 64 cases that were repeated whole, r²SCAN+rVV10's values differed by a median 0.013 eV (1%). But three of those searches ended with another path or site, and had values up to fourfold, or 1.5 eV, apart.", "In 97 random steps of this kind, searched with one potential, a second search with twice the tries found a path more than 0.1 eV lower, or one with no barrier, in 16, where barriers averaged 0.9 eV. Three slower ones hadn't ended, and neither search can find a mechanism that wasn't among its routes.", "In our DFT code, a finer k-mesh moved barriers and reaction energies by under 0.01 eV on average (under 1%), and by 0.17 eV at most.", "Energies are electronic ones, extrapolated to no smearing, with no zero-point, thermal or entropy terms and no spin–orbit coupling. They hold for this slab and coverage, and the slab's size wasn't varied for this case."], "doubts": ["Some of these results are doubtful; see the notes after them."], "reacting_bonds": {"site_and_mechanism": "in place of an OH bonded to one Hf, with the molecule's hydrogen going straight to the OH", "bonds_to_form": ["H134–O121", "Hf97–O130"], "bonds_to_break": ["O130–H134"], "bonds_free_to_break_or_stay": ["Hf97–O121"]}, "outcome": "One saddle was found on the path. The path's largest rise is from the adsorbed complex to the products apart.", "values": [{"quantity": "barrier", "definition": "The energy of the saddle less that of the adsorbed complex. The path itself starts 0.13 eV above the latter, and no barrier between those two was calculated.", "eV": {"r²SCAN+rVV10": 0.36, "HSE06-D3(BJ)": 0.35, "rev-vdW-DF2": 0.39, "RPBE": 0.39}, "agreement": "The slab's 3 methods with dispersion span 0.04 eV, or 11% of r²SCAN+rVV10's value.", "zero_point_term_to_add_eV": {"r²SCAN+rVV10": 0.01}}, {"quantity": "saddle's energy from the gas", "definition": "The energy of the saddle less that of the reactants apart. It's negative where the saddle lies below the gas's level.", "eV": {"r²SCAN+rVV10": -1.36, "HSE06-D3(BJ)": -1.29, "rev-vdW-DF2": -1.11, "RPBE": -0.25}, "agreement": "The slab's 3 methods with dispersion agree on the sign, and span 0.25 eV, or 18% of r²SCAN+rVV10's value. RPBE, without dispersion, has the same sign as r²SCAN+rVV10.", "zero_point_term_to_add_eV": {"r²SCAN+rVV10": 0.02}}, {"quantity": "reverse barrier", "definition": "The energy of the saddle less that of the path's end.", "eV": {"r²SCAN+rVV10": 0.2, "HSE06-D3(BJ)": 0.11, "rev-vdW-DF2": 0.16, "RPBE": -0.06}, "agreement": "The slab's 3 methods with dispersion span 0.09 eV, or 45% of r²SCAN+rVV10's value. RPBE, without dispersion, has the opposite sign to r²SCAN+rVV10.", "zero_point_term_to_add_eV": {"r²SCAN+rVV10": -0.02}}, {"quantity": "largest rise", "definition": "Each method's own largest rise from one state to a later one, between the reactants and the products, among the states that it calculated. In r²SCAN+rVV10 it's from the adsorbed complex to the products apart.", "eV": {"r²SCAN+rVV10": 0.6, "HSE06-D3(BJ)": 0.54, "rev-vdW-DF2": 0.54, "RPBE": 0.45}, "agreement": "The slab's 3 methods with dispersion span 0.06 eV, or 10% of r²SCAN+rVV10's value.", "zero_point_term_to_add_eV": {"r²SCAN+rVV10": -0.07}}, {"quantity": "adsorption energy", "definition": "The energy of the adsorbed complex less that of the reactants apart. It's negative where the gas binds, before it reacts. Only places near the reacting sites were searched.", "eV": {"r²SCAN+rVV10": -1.71, "HSE06-D3(BJ)": -1.64, "rev-vdW-DF2": -1.5, "RPBE": -0.64}, "agreement": "The slab's 3 methods with dispersion agree on the sign, and span 0.21 eV, or 12% of r²SCAN+rVV10's value. RPBE, without dispersion, has the same sign as r²SCAN+rVV10.", "zero_point_term_to_add_eV": {"r²SCAN+rVV10": 0.01}}, {"quantity": "reaction energy", "definition": "The energy of the products apart less that of the reactants apart. It's negative where the step releases energy. The surface after was relaxed from this path's end, and may not be in its lowest form.", "eV": {"r²SCAN+rVV10": -1.11, "HSE06-D3(BJ)": -1.11, "rev-vdW-DF2": -0.96, "RPBE": -0.58}, "agreement": "The slab's 3 methods with dispersion agree on the sign, and span 0.15 eV, or 14% of r²SCAN+rVV10's value. RPBE, without dispersion, has the same sign as r²SCAN+rVV10.", "zero_point_term_to_add_eV": {"r²SCAN+rVV10": -0.06}}, {"quantity": "reaction energy before anything leaves", "definition": "The energy of the path's end less that of the reactants apart.", "eV": {"r²SCAN+rVV10": -1.56, "HSE06-D3(BJ)": -1.4, "rev-vdW-DF2": -1.28, "RPBE": -0.19}, "agreement": "The slab's 3 methods with dispersion agree on the sign, and span 0.28 eV, or 18% of r²SCAN+rVV10's value. RPBE, without dispersion, has the same sign as r²SCAN+rVV10.", "zero_point_term_to_add_eV": {"r²SCAN+rVV10": 0.04}}, {"quantity": "desorption energy of what leaves", "definition": "The energy of the products apart less that of the path's end. It includes the surface's relaxation afterwards, and no barrier to it was searched for.", "eV": {"r²SCAN+rVV10": 0.45, "HSE06-D3(BJ)": 0.3, "rev-vdW-DF2": 0.31, "RPBE": -0.39}, "agreement": "The slab's 3 methods with dispersion agree on the sign, and span 0.15 eV, or 33% of r²SCAN+rVV10's value. RPBE, without dispersion, has the opposite sign to r²SCAN+rVV10.", "zero_point_term_to_add_eV": {"r²SCAN+rVV10": -0.1}}], "rate_constants": {"about": "log₁₀ of rates in s⁻¹ over one saddle at one site, by harmonic transition-state theory. Each takes its method's energies, and r²SCAN+rVV10's quantum vibrations of the atoms that the zero-point terms cover, with those under 50 cm⁻¹ raised to that. The spread is that of the methods with dispersion. It isn't the whole error, since tunnelling, other paths, anharmonic motion and the other atoms' entropy are left out. None is given where a barrier is too low for the theory, or from a molecule that the method binds by under 3kT. They haven't been checked against measurements, and aren't rates of growth or etching.", "tables": [{"of": "From the adsorbed complex over the saddle. The molecule can desorb instead, so this doesn't rank gases by how readily they react. The products lie above this saddle, so the whole step can be far slower.", "rates": [{"celsius": 100, "log10_per_second": {"r²SCAN+rVV10": 7.7, "HSE06-D3(BJ)": 7.7, "rev-vdW-DF2": 7.3, "RPBE": 7.2}, "spread_in_decades": 0.4}, {"celsius": 200, "log10_per_second": {"r²SCAN+rVV10": 8.8, "HSE06-D3(BJ)": 8.8, "rev-vdW-DF2": 8.5, "RPBE": 8.4}, "spread_in_decades": 0.3}, {"celsius": 300, "log10_per_second": {"r²SCAN+rVV10": 9.5, "HSE06-D3(BJ)": 9.6, "rev-vdW-DF2": 9.3, "RPBE": 9.2}, "spread_in_decades": 0.3}, {"celsius": 400, "log10_per_second": {"r²SCAN+rVV10": 10.0, "HSE06-D3(BJ)": 10.1, "rev-vdW-DF2": 9.8, "RPBE": 9.8}, "spread_in_decades": 0.3}]}, {"of": "Backwards from the path's end over the saddle. The molecule can desorb instead, so this doesn't rank gases by how readily they react.", "rates": [{"celsius": 100, "log10_per_second": {"r²SCAN+rVV10": 10.0, "HSE06-D3(BJ)": 11.4, "rev-vdW-DF2": 10.6, "RPBE": null}, "spread_in_decades": 1.4}, {"celsius": 200, "log10_per_second": {"r²SCAN+rVV10": 10.6, "HSE06-D3(BJ)": 11.6, "rev-vdW-DF2": 11.1, "RPBE": null}, "spread_in_decades": 1.0}, {"celsius": 300, "log10_per_second": {"r²SCAN+rVV10": 11.0, "HSE06-D3(BJ)": 11.8, "rev-vdW-DF2": 11.3, "RPBE": null}, "spread_in_decades": 0.8}, {"celsius": 400, "log10_per_second": {"r²SCAN+rVV10": 11.2, "HSE06-D3(BJ)": 11.9, "rev-vdW-DF2": 11.5, "RPBE": null}, "spread_in_decades": 0.7}]}]}, "notes": ["A separate search over sites and conformers found no product of this equation alone that lies more than 0.05 eV below this path's.", "In the potential, 11 of the 21 paths that were found reached the product with no saddle.", "DFT's first path had no barrier, and ended on the surface, before anything left, at -1.92 eV from the reactants apart in r²SCAN+rVV10. It then tried the proposed paths whose products the potential put lower. This record gives the second path. The first's last energy is -0.76 eV.", "HSE06-D3(BJ)'s exact exchange is on VASP's coarser grid (PRECFOCK = Fast). "], "states": {"about": "All of these are r²SCAN+rVV10's, unless a key names another method. An atom's number is its place in the cell, and a bonded neighbour is any atom within about 1.3 times the sum of the covalent radii, which at a saddle can be a mere contact. Energies count from the surface before the step, with any arriving gas far away. An imaginary wavenumber is from DFT's curvature along a direction that the optimiser's model gave, so its size is roughly a lower limit. Stiff vibrations are the harmonic ones above 1300 cm⁻¹, of the atoms around the reacting bonds alone. A slab's gap and edges are those of the whole thin slab at its k-points, surface states and underside included, so they aren't the material's own. Where a molecule has no bound empty level, its LUMO is a state of its box. The dipole is the whole cell's, and is positive where its positive end is on top. Bader's charges are from VASP's smooth valence density, in basins that critic2 found, and in tests lay up to 0.23 e from those of our DFT code (about 6% of Si's, and 10% of H's). ", "in_order": [{"state": "the surface before the step", "is": "a minimum", "lengths_Å": {"Hf97–O121": 2.04}, "stiff_vibrations_per_cm": [3812], "bonded_neighbours_Å": {"Hf97": "O121 2.04, O95 2.07, O88 2.12, O105 2.15, O109 2.19, O85 2.19, O78 2.32", "O121": "H124 0.96, Hf97 2.04"}, "bader_charges_e": {"Hf97": 2.65, "O121": -1.29}, "gap_eV": {"r²SCAN+rVV10": 4.84, "HSE06-D3(BJ)": 5.93}, "band_edges_from_the_vacuum_eV": {"r²SCAN+rVV10": {"highest_filled": -7.02, "lowest_empty": -2.18}, "HSE06-D3(BJ)": {"highest_filled": -7.75, "lowest_empty": -1.82}}, "dipole_e_Å": 0.01}, {"state": "the arriving gas", "is": "a molecule of C₂H₄O₂", "lengths_Å": {"O130–H134": 0.97}, "bonded_neighbours_Å": {"O130": "H134 0.97, C128 1.36", "H134": "O130 0.97"}, "bader_charges_e": {"O130": -1.2, "H134": 0.65}, "homo_lumo_gap_eV": {"r²SCAN+rVV10": 6.02, "HSE06-D3(BJ)": 7.21}}, {"state": "the adsorbed complex", "is": "a minimum off the path, the lowest that was found with the gas whole, which may lie at another site", "energy_eV": -1.71, "lengths_Å": {"O130–H134": 1.09, "O129–Hf101": 2.18, "H134–O121": 1.37}, "bonded_neighbours_Å": {"Hf101": "O80 2.08, O105 2.13, O113 2.13, O95 2.15, O129 2.18, O111 2.18, O89 2.25", "O121": "H124 0.97, Hf97 2.13", "O129": "C128 1.25, Hf101 2.18", "O130": "H134 1.09, C128 1.28", "H134": "O130 1.09"}, "bader_charges_e": {"Hf101": 2.69, "O121": -1.32, "O129": -1.28, "O130": -1.24, "H134": 0.67, "sum over the atoms from the gas": -0.02}, "gap_eV": {"r²SCAN+rVV10": 4.8, "HSE06-D3(BJ)": 5.89}, "dipole_e_Å": 0.23, "other_bonds_since_the_reactants": "Hf101–O129 formed"}, {"state": "the path's start", "is": "a minimum", "energy_eV": -1.58, "lengths_Å": {"H134–O121": 1.44, "Hf97–O130": 3.88, "O130–H134": 1.07, "Hf97–O121": 2.12}, "other_bonds_since_the_reactants": "Hf107–O129 formed"}, {"state": "the saddle", "is": "a saddle", "energy_eV": -1.36, "lengths_Å": {"H134–O121": 1.01, "Hf97–O130": 3.25, "O130–H134": 1.59, "Hf97–O121": 2.32}, "angles_deg": {"O130–H134–O121": 152, "Hf97–O121–H134": 97, "H134–O130–Hf97": 54, "O121–Hf97–O130": 51}, "bonded_neighbours_Å": {"Hf97": "O95 2.06, O88 2.12, O105 2.13, O85 2.13, O109 2.16, O78 2.17, O121 2.32", "O121": "H124 0.98, H134 1.01, Hf97 2.32", "O130": "C128 1.25", "H134": "O121 1.01"}, "bader_charges_e": {"Hf97": 2.65, "O121": -1.34, "O130": -1.28, "H134": 0.69}, "gap_eV": {"r²SCAN+rVV10": 4.74, "HSE06-D3(BJ)": 5.91}, "dipole_e_Å": 0.21, "other_bonds_since_the_reactants": "Hf107–O129 formed"}, {"state": "the path's end", "is": "a minimum", "energy_eV": -1.56, "lengths_Å": {"H134–O121": 0.96, "Hf97–O130": 2.31, "O130–H134": 2.16, "Hf97–O121": 2.57}, "bonded_neighbours_Å": {"Hf97": "8 O at 2.04 to 2.57", "O121": "H134 0.96, H124 1.00, Hf97 2.57", "O130": "C128 1.28, Hf97 2.31", "H134": "O121 0.96"}, "bader_charges_e": {"Hf97": 2.67, "O121": -1.31, "O130": -1.29, "H134": 0.64}, "gap_eV": {"r²SCAN+rVV10": 4.83, "HSE06-D3(BJ)": 5.89}, "dipole_e_Å": 0.41, "other_bonds_since_the_reactants": "Hf107–O129 formed"}, {"state": "the surface after the step", "is": "a minimum", "lengths_Å": {"Hf97–O130": 2.17}, "stiff_vibrations_per_cm": [1361, 1432, 1450, 1483, 1570, 3040, 3116, 3156], "bonded_neighbours_Å": {"Hf97": "O95 2.06, O109 2.13, O88 2.14, O85 2.14, O105 2.17, O130 2.17, O78 2.21", "O130": "C128 1.27, Hf97 2.17"}, "bader_charges_e": {"Hf97": 2.66, "O130": -1.27}, "gap_eV": {"r²SCAN+rVV10": 4.82, "HSE06-D3(BJ)": 5.89}, "band_edges_from_the_vacuum_eV": {"r²SCAN+rVV10": {"highest_filled": -6.56, "lowest_empty": -1.74}, "HSE06-D3(BJ)": {"highest_filled": -7.28, "lowest_empty": -1.39}}, "dipole_e_Å": 0.33, "other_bonds_since_the_reactants": "Hf107–O129 formed"}, {"state": "the leaving gas", "is": "a molecule of H₂O", "lengths_Å": {"H134–O121": 0.96}, "stiff_vibrations_per_cm": [1629, 3778, 3882], "bonded_neighbours_Å": {"O121": "H134 0.96, H124 0.96", "H134": "O121 0.96"}, "bader_charges_e": {"O121": -1.23, "H134": 0.63}, "homo_lumo_gap_eV": {"r²SCAN+rVV10": 7.2, "HSE06-D3(BJ)": 7.95}}]}, "structures": {"about": "Positions in Å of the reacting groups and the atoms that hold them, with the vacuum along +z. The slab is periodic in its plane, so two bonded atoms may be printed a cell apart. The minima and saddles are r²SCAN+rVV10's.", "the path's start": "O78 -3.97 9.31 12.52; O85 -2.39 10.90 13.95; O88 -3.22 7.31 14.07; O95 -5.58 8.75 14.82; Hf97 -3.59 9.30 14.73; O105 -4.69 11.13 14.99; Hf107 -0.62 10.85 15.19; O109 -1.55 8.84 15.29; O121 -3.70 8.96 16.82; H124 -2.81 8.65 17.02; C127 -1.73 12.68 18.68; C128 -2.14 11.43 17.98; O129 -1.35 10.80 17.24; O130 -3.34 11.03 18.19; H131 -2.35 13.49 18.30; H132 -0.68 12.89 18.51; H133 -1.94 12.59 19.75; H134 -3.57 10.16 17.62", "the saddle": "O78 -3.97 9.31 12.55; O85 -2.37 10.90 13.95; O88 -3.21 7.32 14.07; O95 -5.57 8.76 14.89; Hf97 -3.60 9.31 14.68; O105 -4.71 11.12 14.91; Hf107 -0.62 10.87 15.22; O109 -1.61 8.85 15.39; O121 -3.69 8.64 16.91; H124 -2.73 8.45 16.91; C127 -1.98 12.06 19.18; C128 -2.06 11.32 17.88; O129 -0.96 10.99 17.32; O130 -3.18 11.06 17.39; H131 -2.44 13.04 19.03; H132 -0.95 12.18 19.52; H133 -2.57 11.55 19.94; H134 -3.70 9.56 17.31", "the path's end": "O78 -3.98 9.31 12.58; O85 -2.33 10.90 13.93; O88 -3.19 7.36 14.11; O95 -5.52 8.83 15.13; Hf97 -3.58 9.37 14.78; O105 -4.76 11.18 14.63; Hf107 -0.60 10.88 15.19; O109 -1.56 8.84 15.42; O121 -3.44 8.10 17.01; H124 -2.50 8.34 16.80; C127 -2.87 11.58 18.82; C128 -2.41 11.01 17.52; O129 -1.17 10.92 17.29; O130 -3.30 10.67 16.67; H131 -3.31 12.56 18.60; H132 -2.04 11.69 19.52; H133 -3.67 10.97 19.25; H134 -3.76 8.78 17.61"}, "notes_on_the_results": {"doubts": ["One of the potential's lowest adsorbed complexes reacted as DFT relaxed it, by this step or another, so there may be a way with no barrier, or a deeper well before the saddle.", "At the saddle none of the step's own bonds is clearly forming or breaking: each is either well beyond a bond's length or little changed by the unstable mode, in which O130 moves most. So it's either a very loose saddle or that of another motion on the way, such as a group's turning. Values that rest on it are this path's, and a better path may lie lower.", "In the adsorbed complex, from which the barrier counts, the gas is bonded to Hf101 and not to the reacting site. By the saddle that hold has given way to Hf107–O129, and the value includes that change."]}, "run_times": ["search for the step's paths with the learned potential PET-MAD and D3(BJ) (134 atoms): 4,415 s on 16 vCPUs (AMD EPYC).", "first guesses at the step's saddles with the learned potential PET-MAD and D3(BJ) (134 atoms): 429 s on 16 vCPUs (AMD EPYC).", "searches for saddles and their ends with a learned potential, and not DFT, 3 runs (134 atoms): 29 to 133 s each on one shared H100.", "turning groups about their bonds, with no energies: 3 s on 4 vCPUs (AMD EPYC).", "relaxations with a learned potential, and not DFT, 2 runs (131 to 134 atoms): 32 to 34 s each on one shared H100.", "checks of the proposed structures with the learned potential PET-MAD and D3(BJ), 2 runs (134 atoms): 42 to 260 s each on 8 vCPUs (AMD EPYC).", "r²SCAN+rVV10 relaxation in VASP, with the learned potential PET-MAD choosing the steps (126 atoms): 1,140 s on 16 vCPUs (Intel Xeon).", "r²SCAN+rVV10 single point in VASP, after a rough start in RPBE, 16 runs (126 to 134 atoms): 318 to 1,941 s each on 32 vCPUs (AMD EPYC, Intel Xeon).", "r²SCAN+rVV10 relaxation of a molecule in VASP, with the learned potential PET-MAD choosing the steps, 3 runs (3 to 8 atoms): 58 to 1,452 s each on 8 vCPUs (AMD EPYC, Intel Xeon).", "r²SCAN+rVV10 single point of a molecule in VASP, after a rough start in RPBE, 3 runs (3 to 8 atoms): 73 to 161 s each on 8 vCPUs (AMD EPYC, Intel Xeon).", "r²SCAN+rVV10 search for saddles and their ends in VASP, with the learned potential PET-MAD choosing the steps, 2 runs (134 atoms): 2,906 to 6,968 s each on 32 vCPUs (AMD EPYC).", "r²SCAN+rVV10 relaxation in VASP, with the learned potential PET-MAD choosing the steps, 10 runs (131 to 134 atoms): 832 to 2,421 s each on 32 vCPUs (AMD EPYC, Intel Xeon).", "search for the lowest product with the learned potential PET-MAD and D3(BJ) (134 atoms): 548 s on 16 vCPUs (AMD EPYC).", "rev-vdW-DF2 single point in VASP, after a rough start in RPBE, 8 runs (126 to 134 atoms): 345 to 922 s each on 16 vCPUs (AMD EPYC, Intel Xeon).", "RPBE single point in VASP, after a rough start in RPBE, 8 runs (126 to 134 atoms): 211 to 1,140 s each on 16 vCPUs (AMD EPYC, Intel Xeon).", "HSE06-D3(BJ) single point in VASP, after a rough start in RPBE, 8 runs (126 to 134 atoms): 1,260 to 3,733 s each on 32 vCPUs (AMD EPYC, Intel Xeon).", "rev-vdW-DF2 single point of a molecule in VASP, after a rough start in RPBE, 3 runs (3 to 8 atoms): 34 to 63 s each on 8 vCPUs (AMD EPYC, Intel Xeon).", "RPBE single point of a molecule in VASP, after a rough start in RPBE, 3 runs (3 to 8 atoms): 15 to 34 s each on 8 vCPUs (AMD EPYC, Intel Xeon).", "HSE06-D3(BJ) single point of a molecule in VASP, after a rough start in RPBE, 3 runs (3 to 8 atoms): 23 to 53 s each on 8 vCPUs (AMD EPYC, Intel Xeon).", "r²SCAN+rVV10 force constants by finite differences in VASP, 9 runs (126 to 134 atoms): 3,123 to 19,350 s each on 32 vCPUs (AMD EPYC, Intel Xeon).", "r²SCAN+rVV10 force constants by finite differences in VASP, 3 runs (3 to 8 atoms): 296 to 2,203 s each on 8 vCPUs (AMD EPYC, Intel Xeon)."]}